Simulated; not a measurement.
{"material": "A free film of α-PbO₂-type (Pbcn) TiO2 with (100) faces, 10 layers of cations thick, at its crystal's own lattice, bare", "series": ["A free film of α-PbO₂-type (Pbcn) TiO2 with (100) faces, at its crystal's own lattice, bare. What changes is the thickness.", "A free film of a compound in the phase α-PbO₂-type (Pbcn) with (100) faces, 10 layers of cations thick, at its crystal's own lattice, bare. What changes is the compound."], "method": "Plane-wave PAW DFT in VASP 6.6.1, with static nuclei and a 600 eV cutoff, on a neutral periodic film of Ti20O40 with 14 Å of vacuum and a dipole correction. It was cut from the crystal's r²SCAN+rVV10 structure (indexed on a cell of 4.535, 5.497 and 4.885 Å at 90.0°, 90.0° and 90.0°), with a face of 4.885 × 5.497 Å at 90.0°. Energies are on a 2×2 k-mesh that is shifted off Γ. Levels are on a 4×2 one with Γ, which can miss a band's edge, and so are HSE06's energies, as differences from r²SCAN+rVV10's. One-shot HSE06 is HSE06's energy and levels on r²SCAN+rVV10's orbitals, without self-consistency. There is no vibrational energy, substrate or electrode. The learned potential PET-MAD, with an electrostatic term of ours, relaxed 178 arrangements of a face on 1 cut between the layers of cations, with the inside held, and then 10 whole films. With its steps, r²SCAN+rVV10 relaxed 1 structure. No larger cell was searched, and no other phase unless the film fell into it. Every atom was free, with no symmetry. The other functionals' values are single points on that structure and on its crystal's. By our own marks, a film keeps its phase if at most a twentieth of its middle layers' bonds break, as few are new, and as vectors they lie within 0.35 Å of the crystal's on average. A bond that moves by over 1.2 Å counts as broken.", "known_errors": ["r²SCAN+rVV10's bare surface energies, as means over Wulff shapes, against 17 measured on oxides, nearly all by calorimetry on powders: 28% off on average (our mark is 25%), and 7 are too large in size; the changes between them are 79% off (mark 50%), and 37 of 49 go the right way. This missed our marks. The measurements disagree too: monoclinic ZrO2 has 3.45 J/m² by its heat of solution (Radha et al., 2009), and 1.93 by that of adsorbing water (Drazin and Castro, 2015).", "r²SCAN+rVV10's shifts of the outer atoms, against 18 from diffraction on TiO2, Al2O3, MgO and ZnO: 64% off on average (our mark is 40%), and 12 are too large in size; 16 of 18 have the right sign. This missed our marks.", "The crystals' ionisation energies in HSE06, one-shot or self-consistent, against 9 from photoemission on oxides and GaN: 7% off on average (our mark is 10%), and 3 are too large in size; the changes between them are 71% off (mark 50%), and 24 of 27 go the right way. This missed our marks.", "A search with twice the effort, from another seed, found a lower form, by over 0.02 J/m², in 0 of 40 bare films that keep their phase. The largest gain was 0.00 J/m², or 0% of their mean surface energy.", "The records give the forms so found, but a film with no such start may have missed as much.", "In PBEsol, Quantum ESPRESSO's energies for each area differ from VASP's by 1.1% on average, in 82 of our bare films.", "On average over the 83 of our bare TiO2 films that had both, one-shot HSE06 differs from self-consistent HSE06 by 1.2% in the energy for each area, -0.04 eV (-0.4%) in the ionisation energy and +0.40 eV (+10.1%) in the gap.", "All these functionals put the anatase, brookite and α-PbO₂-type crystals under rutile, but calorimetry has the first two 27 and 7 meV per cation over it (Ranade et al., 2002), so comparisons of TiO2's phases are biased against rutile."], "thickness_at_the_crystal's_density_nm": 2.27, "r²SCAN+rVV10_phase": "Of the 60 bonds that its middle has as cut, it has broken 0, and it has made 0 new. As vectors they lie 0.01 Å from the crystal's. The coordination there is 5.6. So it keeps its phase.", "energies": {"about": "The film's energy over that of its crystal, for the area of its two faces, so it's their mean.", "surface_energy_J_per_m2": {"r²SCAN+rVV10": 1.725, "r²SCAN": 1.476, "PBEsol": 1.298, "LDA": 1.51, "one-shot HSE06": 1.28, "spread_as_percent_of_the_main_value": 26}, "the_compound's_usual_phase": "rutile (P4₂/mnm)", "the_film's_energy_over_that_phase's_crystal_meV_per_cation": {"r²SCAN+rVV10": 262.5, "r²SCAN": 228.0, "PBEsol": 194.5, "LDA": 224.8, "one-shot HSE06": 205.8}, "its_own_crystal's_part_of_that_meV_per_cation": {"r²SCAN+rVV10": -26.6, "r²SCAN": -19.5, "PBEsol": -23.0, "LDA": -28.2, "one-shot HSE06": -8.7}}, "r²SCAN+rVV10_stress": {"about": "The film's stress beyond its crystal's, as the mean of its two faces. It's positive where a face would shrink, and x is along the cell's first axis.", "surface_stress_N_per_m": {"xx": -5.82, "yy": -1.28, "xy": 0.0}}, "levels_eV": {"the_top's_vacuum_over_the_bottom's": {"r²SCAN+rVV10": 0.0, "r²SCAN": 0.0, "PBEsol": 0.0, "LDA": 0.0}, "about_the_edges": "Against the vacuum beside each face. The film's own edges are its last filled and first empty levels, wherever in the film they lie. The crystal's edges are those of the bulk, placed by the mean potential at the middle layers' cations, so they leave out surface states and confinement.", "the_film's_own_edges": {"r²SCAN+rVV10": {"top": {"ionisation_energy": 8.15, "electron_affinity": 5.1}, "bottom": {"ionisation_energy": 8.15, "electron_affinity": 5.1}, "gap": 3.05}, "one-shot HSE06": {"top": {"ionisation_energy": 8.86, "electron_affinity": 4.23}, "bottom": {"ionisation_energy": 8.86, "electron_affinity": 4.23}, "gap": 4.63}}, "the_crystal's_edges": {"r²SCAN+rVV10": {"top": {"ionisation_energy": 8.15, "electron_affinity": 5.1}, "bottom": {"ionisation_energy": 8.15, "electron_affinity": 5.1}, "gap": 3.05}, "one-shot HSE06": {"top": {"ionisation_energy": 8.82, "electron_affinity": 4.23}, "bottom": {"ionisation_energy": 8.82, "electron_affinity": 4.23}, "gap": 4.59}}}, "r²SCAN+rVV10_structure": {"about": "Coordinations are Hoppe's effective ones, with their weighted bond lengths. An anion's charge is Bader's, with its hydrogens'. A face's anions are those down to 1.2 Å under its outer layer of cations.", "space_group_within_0.05_A": "Pca2_1", "its_cut_leaves_two_like_faces": true, "the_crystal": {"coordination": 5.6, "bond_A": 1.941, "bader_charge_e": 2.35, "anions": ["8 O on 3 cations at 1.97 Å, -1.18 e"]}, "layers_of_cations_from_the_top": {"coordination": [4.5, 5.8, 5.6, 5.6, 5.6, 5.6, 5.6, 5.6, 5.8, 4.5], "bond_A": [1.864, 1.943, 1.943, 1.941, 1.941, 1.941, 1.941, 1.943, 1.943, 1.864], "bader_charge_e": [2.24, 2.35, 2.35, 2.35, 2.35, 2.35, 2.35, 2.35, 2.35, 2.24]}, "spacings_between_them_A": [2.239, 2.258, 2.264, 2.266, 2.266, 2.266, 2.264, 2.258, 2.239], "their_changes_from_the_crystal's_percent": [-1.2, -0.4, -0.1, -0.1, -0.1, -0.1, -0.1, -0.4, -1.2], "each_face's_anions_and_any_foreign_ones_inside": {"top": ["2 O on 2 cations at 1.82 Å, -1.04 e", "4 O on 3 cations at 1.96 Å, -1.19 e"], "bottom": ["2 O on 2 cations at 1.82 Å, -1.04 e", "4 O on 3 cations at 1.96 Å, -1.19 e"]}, "cell_A": [[4.885, 0.0, 0.0], [0.0, 5.497, 0.0], [0.0, 0.0, 36.4]], "fractional_positions": {"O": "0.0762 0.5922 0.8082; 0.5762 0.4073 0.8082; 0.4240 0.6269 0.7504; 0.9240 0.3726 0.7504; 0.9209 0.8842 0.7474; 0.4209 0.1154 0.7474; 0.0799 0.1173 0.6891; 0.5799 0.8823 0.6891; 0.5789 0.3805 0.6841; 0.0789 0.6192 0.6841; 0.9167 0.3822 0.6270; 0.4167 0.6175 0.6270; 0.4161 0.1181 0.6219; 0.9161 0.8816 0.6219; 0.0780 0.1173 0.5648; 0.5780 0.8825 0.5648; 0.5783 0.3823 0.5597; 0.0783 0.6175 0.5597; 0.9167 0.3824 0.5026; 0.4167 0.6173 0.5026; 0.4167 0.1173 0.4974; 0.9167 0.8824 0.4974; 0.0782 0.1175 0.4403; 0.5782 0.8823 0.4403; 0.5780 0.3825 0.4352; 0.0780 0.6173 0.4352; 0.9161 0.3816 0.3781; 0.4161 0.6181 0.3781; 0.4166 0.1175 0.3730; 0.9166 0.8822 0.3730; 0.0788 0.1192 0.3159; 0.5788 0.8806 0.3159; 0.5798 0.3824 0.3109; 0.0798 0.6174 0.3109; 0.4208 0.6155 0.2526; 0.9208 0.3843 0.2526; 0.4240 0.1270 0.2496; 0.9240 0.8727 0.2496; 0.5762 0.9074 0.1918; 0.0762 0.0923 0.1918", "Ti": "0.7891 0.6174 0.7791; 0.2891 0.3822 0.7791; 0.2332 0.8417 0.7176; 0.7332 0.1579 0.7176; 0.7491 0.6714 0.6556; 0.2490 0.3283 0.6556; 0.2466 0.8253 0.5934; 0.7466 0.1744 0.5934; 0.7474 0.6752 0.5311; 0.2474 0.3245 0.5311; 0.2474 0.8246 0.4689; 0.7474 0.1752 0.4689; 0.7465 0.6744 0.4066; 0.2465 0.3254 0.4066; 0.2490 0.8283 0.3444; 0.7490 0.1715 0.3444; 0.7331 0.6580 0.2824; 0.2331 0.3418 0.2824; 0.2890 0.8823 0.2209; 0.7890 0.1175 0.2209"}}, "run_times": ["a crystal's r²SCAN+rVV10 relaxation in VASP, with steps from PET-MAD (12 atoms): 394 s on 16 vCPUs (AMD EPYC).", "a search of the faces with the learned potential PET-MAD, 2 runs (60 atoms): 117 to 126 s each on 16 vCPUs (Intel Xeon).", "a film's r²SCAN+rVV10 relaxation in VASP, with steps from PET-MAD, 2 runs (60 atoms): 787 to 2,137 s each on 16 vCPUs (AMD EPYC, Intel Xeon).", "a film's single points in VASP, in r²SCAN+rVV10, r²SCAN, PBEsol and the LDA, with Bader's charges by critic2 (60 atoms): 2,167 s on 16 vCPUs (AMD EPYC).", "a film's one-shot HSE06 single point in VASP, after one in r²SCAN+rVV10 (60 atoms): 2,579 s on 16 vCPUs (AMD EPYC).", "a crystal's single points in VASP, in r²SCAN+rVV10, r²SCAN, PBEsol and the LDA, with Bader's charges by critic2, 2 runs (6 to 12 atoms): 170 to 208 s each on 8 vCPUs (AMD EPYC).", "a crystal's one-shot HSE06 single point in VASP, after one in r²SCAN+rVV10, 2 runs (6 to 12 atoms): 259 to 351 s each on 8 vCPUs (AMD EPYC).", "a crystal's single points in VASP, in r²SCAN+rVV10, r²SCAN, PBEsol and the LDA, with Bader's charges by critic2 (12 atoms): 270 s on 16 vCPUs (AMD EPYC).", "a crystal's one-shot HSE06 single point in VASP, after one in r²SCAN+rVV10 (12 atoms): 201 s on 16 vCPUs (Intel Xeon).", "a crystal's r²SCAN+rVV10 relaxation in VASP, with steps from PET-MAD (6 atoms): 218 s on 8 vCPUs (AMD EPYC)."]}